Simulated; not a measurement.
{"formula": "Y5CS4", "space_group": "I4/mmm", "property": "optical response and colour of a metal", "method": {"name": "r²SCAN", "program": "dft", "known_error": "In our tests on 21 metals, its reflectance near 633 nm missed the measured one by 4 percentage points in the median, but by 19 to 28 in copper, TiN and AuAl₂, and in an earlier test by 38 in VN."}, "notes": ["The spectrum is that of independent particles, without local fields or spin–orbit coupling. The free electrons' damping isn't calculated, but taken as 0.1 eV. The transitions between bands are smeared by 0.1 eV, and their lifetimes, which would smooth peaks and dips, are left out.", "A reflectance is a flat surface's at normal incidence, and the colour is that of its mirror reflection in daylight. They and ε are means over polarisations. The film is free-standing and has that mean ε, and the sunlight is AM1.5G. The sphere is far smaller than the wavelength, and a value for a range is a mean over photon energy. The dip is the lowest clear local minimum from 390 to 750 nm, and its place is only rough.", "The lowest plasmon is taken as the first energy at which ε₁ rises through zero with an ε₂ under 2, or under 5 if that zero is sharp. The strongest peak of energy loss can lie far higher. Over 8 eV ε₁ often grazes zero, so the plasmon can be many eV wide, and another zero could have counted. Its energy hasn't been tested against measurement."], "values": {"unscreened_plasma_energy_of_free_electrons_eV": 4.47, "least_unscreened_plasma_energy_over_polarisations_eV": 3.13, "polarisation_of_plasmon_and_onset": "across c", "lowest_plasmon_eV": 17.49, "interband_onset_eV": null, "reflectance_percent": {"450 nm": 17, "550 nm": 31, "633 nm": 34, "650 nm": 36}, "permittivity_at_633_nm": {"ε1": 0.43, "ε2": 5.4}, "dip_in_reflectance": {"wavelength_nm": 440, "reflectance_percent": 17}, "interband_ε2": {"0.5 eV": 65, "0.75 eV": 13, "1 eV": 4.6, "1.25 eV": 2.7, "1.5 eV": 2.2, "2 eV": 5.1, "3 eV": 3.4, "5 eV": 4.6}, "colour_CIELAB": {"L*": 62, "a*": -1, "b*": 19, "C*": 19}, "sunlight_absorbed_by_an_opaque_piece_percent": 48, "daylight_through_a_10_nm_film_percent": 62, "width_of_hyperbolic_range_eV": 0.22, "absorption_of_a_small_sphere_in_water_um2_per_um3": {"400 to 700 nm": 29, "700 to 1350 nm": 18}, "mean_interband_ε2_from_800_to_2500_nm": 12}, "structure": {"cell": {"a": 3.857, "c": 27.425}, "sites": [["Y", "2a", 0, 0, 0], ["Y", "4e", 0, 0, 0.2027], ["Y", "4e", 0, 0, 0.4129], ["C", "2b", 0, 0, 0.5], ["S", "4e", 0, 0, 0.1003], ["S", "4e", 0, 0, 0.3044]], "relaxed_in": "r²SCAN", "starting_structure": "a calculated one from the Alexandria database"}, "ground_state": {"method": "r²SCAN", "program": "dft", "energy_above_hull_meV_per_atom": 72, "magnetic_order": "none"}, "notes_on_the_results": {"notes": ["The free electrons' plasma energy is 4.47 eV (5.0 across c and 3.1 along c). The plasmon is given for light polarised across c, where the crystal conducts best. That polarisation's ε₁ first rises through zero at 2.44 eV, but with an ε₂ of 3.0 that is too damped to count as a plasmon. With such a loss a zero counts only if its width is under a fifth of its energy, and this one's width is 1.05 eV. The lowest zero that is sharp, or has little loss, is the plasmon at 17.49 eV. By axis, the lowest plasmons are: none under 8 eV (a zero at 2.44 eV is too damped) across c and 1.42 eV (a zero at 0.36 eV is too damped) along c.", "Up to 8 eV, the mean ε₂ of the transitions between bands has local peaks of 66 at 0.4 eV and 5.1 at 2.0 eV. For light polarised across c, the ε₂ of the transitions between bands is already over 1 at 0.3 eV, the lowest energy that is looked at, so no onset is given. A clear window, in which it stays under 1 just above the plasmon, is looked for only where the plasmon lies under 5 eV.", "At 633 nm, by axis, ε is −0.99 + 3.8i across c and 3.3 + 8.6i along c.", "Between 0.5 and 5 eV, a small sphere of it in water absorbs with its most prominent peak at 1.74 eV, where its cross-section for each volume is 49 μm² per μm³ and ε is −3.5 + 2.7i for the polarisation that absorbs most. The sphere's plasmon needs ε₁ near −3.5 and a small ε₂.", "From 1.54 eV to 1.76 eV the crystal is hyperbolic: ε₁ is negative for one polarisation and positive for another, and in both larger in size than ε₂. The loss matters least at 1.64 eV, where ε is −5.1 + 2.7i across c and 5.2 + 3.3i along c. Its lower end is set by the positive ε₁, and just beyond it ε is 2.4 + 2.6i along c. Its upper end is set by the positive ε₁, and just beyond it ε is 6.7 + 7.0i along c."]}, "run_times": {"this_property": ["r²SCAN single point with independent-particle optics (10 atoms, 288 k-points, 128 bands, k·p interpolation between the k-points): 90 s on 4 vCPUs (AMD EPYC)."]}}